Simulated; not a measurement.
{"material": "Au(111) on ZnO(11−20) (wurtzite structure)", "family": "metal films on oxides and halides", "design": {"metal": "Au(111)", "substrate": "ZnO(11-20)"}, "interface": "Au(111) on ZnO(11−20) (wurtzite structure)", "metal_structure": "fcc", "model": "A clean film on a clean face, at 0 K. It is strained to a common cell with at least six of its atoms to a layer, and never to a smaller one or a multiple of that, even where the two lattices match, so it usually meets the face at many different sites. The work of adhesion is the work to part them, or twice the metal's surface energy if that is less. The contact angle follows from it by the Young–Dupré equation.", "method": "r²SCAN+rVV10 with PAW at 450 eV, in the DFT code. The learned potential PET-MAD searched for the face's reconstruction and the film's placing, and DFT relaxed the lowest that it found, with the ceramic's lower half held and the film's outer layers rigid. There is no dipole correction. Each material's crystal and surface energy, and an insulator's band edges, were calculated once beforehand, and aren't among this design's timed runs.", "check_against_measurements": {"summary": "The work of adhesion was compared with published wetting, mostly read at second hand (Harding 1970, Ogino 1973, Li 1992, Gladkikh 2015, and others). Nearly all is of liquid drops, whose works were divided by 0.78, the median ratio of the liquids' measured tensions to the calculated surface energies. On 46 pairs, changes were 0.73 J/m² off, against 0.84 for predicting none, but changes of substrate alone were no better than predicting none, and Fe, Co and Ni on silica came out about 1 J/m² too low. So the least change is supported only for a change of metal. A single contact angle, fitted to all pairs, does better, at 0.60. Pairs that reacted in the laboratory were left out, though some are allowed here, such as Ti on MgO. The angle was not scored, and the height and the barrier are unchecked. Three pairs that were found later, on Y₂O₃ and BaTiO₃, were missed by 0.4 to 0.6 J/m², and leave those figures nearly as they are. Only 16 of the listed crystals were compared, so the rest are unchecked, as are films of Sb, Bi and compounds.", "properties": {"work of adhesion": {"bar": "missed, with an error in a change of 0.73 J/m² where at most 0.45 was allowed, and 73% of signs right where 80% were needed", "least_change_taken_as_resolved": "0.8 J/m²"}}, "failed": {"a work of adhesion's change between two substrates": "an error in a change of 0.68 J/m², against a bar of 0.45 and 0.60 for predicting no change"}}, "known_limit": "The work to part is the strained film's, while the metal's surface energy is the unstrained one. The contact angle, the cap on the work of adhesion and any interface energy therefore mix the two, and may be biased where the strain changes the film's area by over 5%, as it does in this cell. The size of that bias wasn't calculated.", "warnings": ["A barrier below about 1 eV may be no barrier at all, since r²SCAN's Fermi level stops near its own conduction edge, which lies up to 0.8 eV below HSE06's."], "work_of_adhesion_J_per_m2": 0.98, "work_to_part_J_per_m2": 0.98, "work_to_part_before_sides_relax_J_per_m2": 1.22, "work_to_part_by_PET_MAD_J_per_m2": 0.41, "given_back_as_sides_relax_J_per_m2": {"film": 0.04, "ceramic": 0.2}, "contact_angle_degrees": 102, "metal_surface_energy_J_per_m2": 1.22, "ceramic_surface_energy_mean_of_both_faces_J_per_m2": 1.36, "first_layer_above_highest_ceramic_atom_angstrom": 2.34, "first_layer_to_nearest_ceramic_atom": {"Au–Zn": {"least_angstrom": 2.61, "mean_angstrom": 2.88, "film_atoms": 17, "film_atoms_near_the_least": 11, "near_means_within_angstrom": 0.35}, "Au–O": {"least_angstrom": 2.41, "mean_angstrom": 2.87, "film_atoms": 17, "film_atoms_near_the_least": 7, "near_means_within_angstrom": 0.35}}, "in_the_top_angstrom_of_a_cell_of_the_bare_face": "2 O and 2 Zn", "area_angstrom2": 116.1, "film_principal_strains": [-0.0, -0.0619], "angle_as_laid_between_film_shortest_in_plane_bond_and_face_shortest_repeat_degrees": 6.8, "k_mesh": [4, 2, 1], "electron_barrier_with_HSE06_edges_eV": 0.79, "ceramic_HSE06_gap_on_its_mesh_eV": 2.56, "barrier_range_over_the_middle_atoms_eV": 0.14, "barrier_definition": "The bulk's HSE06 conduction edge, lined up on the electrostatic potential at the slab's middle atoms, less the slab's r²SCAN+rVV10 Fermi level. The range is the span of those atoms' line-ups. That span is between single sites of a thin, relaxed slab, and isn't the mean's error. In 173 test designs the innermost atoms alone moved the mean by at most about 0.25 eV.", "bulk_HSE06_and_r2SCAN_edges_seconds_on_16_CPUs": 14, "structure_relaxed_by_PET_MAD": {"cell_angstrom": [[-5.586, 5.195, 0.0], [-11.172, -10.391, 0.0], [0.0, 0.0, 28.992]], "elements": ["Zn", "Zn", "Zn", "Zn", "Zn", "Zn", "Zn", "Zn", "O", "O", "O", "O", "O", "O", "O", "O", "Zn", "Zn", "Zn", "Zn", "Zn", "Zn", "Zn", "Zn", "O", "O", "O", "O", "O", "O", "O", "O", "Zn", "Zn", "Zn", "Zn", "Zn", "Zn", "Zn", "Zn", "O", "O", "O", "O", "O", "O", "O", "O", "Zn", "Zn", "Zn", "Zn", "O", "O", "O", "O", "Zn", "Zn", "Zn", "Zn", "O", "O", "O", "O", "Zn", "Zn", "Zn", "Zn", "O", "O", "O", "O", "Zn", "Zn", "Zn", "Zn", "O", "O", "O", "O", "Zn", "Zn", "Zn", "Zn", "Zn", "Zn", "Zn", "Zn", "O", "O", "O", "O", "O", "O", "O", "O", "Au", "Au", "Au", "Au", "Au", "Au", "Au", "Au", "Au", "Au", "Au", "Au", "Au", "Au", "Au", "Au", "Au", "Au", "Au", "Au", "Au", "Au", "Au", "Au", "Au", "Au", "Au", "Au", "Au", "Au", "Au", "Au", "Au", "Au", "Au", "Au", "Au", "Au", "Au", "Au", "Au", "Au", "Au", "Au", "Au", "Au", "Au", "Au", "Au", "Au", "Au", "Au", "Au", "Au", "Au", "Au", "Au", "Au", "Au", "Au", "Au", "Au", "Au", "Au", "Au", "Au", "Au", "Au"], "positions_angstrom": [[-9.097, -0.114, 5.737], [-9.097, -5.309, 5.737], [-14.683, -5.309, 5.737], [-3.511, -0.114, 5.737], [-7.66, -2.711, 5.732], [-13.246, -2.711, 5.732], [-13.246, -7.906, 5.732], [-7.66, 2.484, 5.732], [-9.349, -1.941, 5.5], [-9.349, -7.137, 5.5], [-3.763, 3.254, 5.5], [-3.763, -1.941, 5.5], [-7.411, -4.538, 5.5], [-12.997, -4.538, 5.5], [-1.825, 0.658, 5.5], [-7.411, 0.658, 5.5], [-6.493, 0.022, 7.08], [-6.493, -5.173, 7.08], [-12.079, -5.173, 7.08], [-0.907, 0.022, 7.08], [-10.267, -2.575, 7.082], [-10.267, -7.77, 7.082], [-4.68, 2.621, 7.082], [-4.68, -2.575, 7.082], [-6.534, -1.95, 7.118], [-12.12, -1.95, 7.118], [-12.12, -7.146, 7.118], [-6.534, 3.245, 7.118], [-10.225, -4.547, 7.119], [-15.811, -4.547, 7.119], [-4.639, 0.648, 7.119], [-10.225, 0.648, 7.119], [-9.31, -0.002, 8.748], [-9.31, -5.197, 8.748], [-14.896, -5.197, 8.748], [-3.724, -0.002, 8.748], [-7.448, -2.6, 8.748], [-13.034, -2.6, 8.748], [-13.034, -7.795, 8.748], [-7.448, 2.596, 8.748], [-9.31, -1.973, 8.748], [-9.31, -7.169, 8.748], [-3.724, 3.222, 8.748], [-3.724, -1.973, 8.748], [-7.448, -4.571, 8.748], [-13.034, -4.571, 8.748], [-1.862, 0.624, 8.748], [-7.448, 0.624, 8.748], [-6.524, -0.003, 10.369], [-6.52, -5.189, 10.372], [-12.101, -5.19, 10.361], [-0.933, -0.005, 10.359], [-6.523, -1.981, 10.371], [-12.103, -1.973, 10.36], [-12.107, -7.166, 10.355], [-6.526, 3.216, 10.366], [-10.235, -2.593, 10.367], [-10.245, -7.792, 10.353], [-4.662, 2.593, 10.352], [-4.654, -2.6, 10.364], [-10.233, -4.572, 10.371], [-15.826, -4.573, 10.366], [-4.653, 0.617, 10.365], [-10.233, 0.618, 10.368], [-9.295, -0.006, 12.004], [-9.311, -5.192, 12.015], [-14.902, -5.199, 12.0], [-3.712, -0.01, 11.992], [-9.297, -1.977, 12.003], [-9.313, -7.163, 11.981], [-3.73, 3.226, 11.977], [-3.714, -1.976, 11.993], [-7.439, -2.602, 12.023], [-13.043, -2.599, 11.988], [-13.047, -7.786, 11.983], [-7.444, 2.604, 12.018], [-7.453, -4.572, 12.013], [-13.049, -4.568, 11.987], [-1.858, 0.635, 11.991], [-7.436, 0.633, 12.015], [-6.434, -0.026, 13.556], [-6.467, -5.259, 13.557], [-12.072, -5.231, 13.532], [-0.865, -0.0, 13.537], [-10.304, -2.633, 13.535], [-10.312, -7.822, 13.507], [-4.71, 2.541, 13.512], [-4.698, -2.66, 13.536], [-6.479, -1.936, 13.561], [-12.11, -1.973, 13.552], [-12.108, -7.146, 13.539], [-6.48, 3.279, 13.551], [-10.275, -4.548, 13.567], [-15.807, -4.546, 13.588], [-4.618, 0.63, 13.575], [-10.259, 0.629, 13.548], [-3.709, -0.135, 15.942], [-6.7, 3.831, 16.058], [-4.027, 2.603, 16.085], [-6.017, -1.672, 16.101], [-8.995, 2.312, 15.979], [-6.38, 1.088, 16.091], [-8.302, -3.197, 15.952], [-5.696, -4.436, 16.141], [-8.632, -0.441, 15.958], [-10.576, -4.766, 16.074], [-7.956, -5.951, 15.983], [-10.876, -1.995, 16.144], [-12.911, -6.262, 16.018], [-10.212, -7.502, 16.132], [-13.192, -3.511, 15.939], [-12.579, -9.006, 15.967], [-15.51, -5.048, 16.006], [-4.69, 1.161, 18.602], [-2.08, -0.064, 18.549], [-5.031, 3.918, 18.572], [-6.999, -0.369, 18.61], [-4.373, -1.588, 18.56], [-7.327, 2.387, 18.607], [-9.283, -1.905, 18.603], [-6.67, -3.124, 18.613], [-9.614, 0.852, 18.597], [-11.597, -3.441, 18.598], [-8.961, -4.658, 18.586], [-11.919, -0.685, 18.624], [-13.903, -4.961, 18.55], [-11.264, -6.179, 18.595], [-8.618, -7.41, 18.606], [-13.555, -7.709, 18.597], [-10.94, -8.932, 18.599], [-5.671, 2.476, 21.125], [-3.043, 1.254, 21.125], [-0.414, 0.031, 21.125], [-7.972, 0.948, 21.125], [-5.343, -0.274, 21.125], [-2.714, -1.497, 21.125], [-10.272, -0.58, 21.125], [-7.643, -1.802, 21.125], [-5.014, -3.025, 21.125], [-12.572, -2.108, 21.125], [-9.943, -3.33, 21.125], [-7.314, -4.553, 21.125], [-14.872, -3.636, 21.125], [-12.243, -4.858, 21.125], [-9.615, -6.081, 21.125], [-14.544, -6.387, 21.125], [-11.915, -7.609, 21.125], [-3.7, -0.172, 23.492], [-6.657, 3.801, 23.492], [-4.028, 2.578, 23.492], [-6.0, -1.7, 23.492], [-8.957, 2.272, 23.492], [-6.329, 1.05, 23.492], [-8.3, -3.229, 23.492], [-5.671, -4.451, 23.492], [-8.629, -0.478, 23.492], [-10.6, -4.757, 23.492], [-7.972, -5.979, 23.492], [-10.929, -2.006, 23.492], [-12.901, -6.285, 23.492], [-10.272, -7.507, 23.492], [-13.229, -3.534, 23.492], [-12.572, -9.035, 23.492], [-15.529, -5.062, 23.492]]}, "structure_relaxed_by_DFT": {"cell_angstrom": [[-5.586, 5.195, 0.0], [-11.172, -10.391, 0.0], [0.0, 0.0, 28.992]], "elements": ["Zn", "Zn", "Zn", "Zn", "Zn", "Zn", "Zn", "Zn", "O", "O", "O", "O", "O", "O", "O", "O", "Zn", "Zn", "Zn", "Zn", "Zn", "Zn", "Zn", "Zn", "O", "O", "O", "O", "O", "O", "O", "O", "Zn", "Zn", "Zn", "Zn", "Zn", "Zn", "Zn", "Zn", "O", "O", "O", "O", "O", "O", "O", "O", "Zn", "Zn", "Zn", "Zn", "O", "O", "O", "O", "Zn", "Zn", "Zn", "Zn", "O", "O", "O", "O", "Zn", "Zn", "Zn", "Zn", "O", "O", "O", "O", "Zn", "Zn", "Zn", "Zn", "O", "O", "O", "O", "Zn", "Zn", "Zn", "Zn", "Zn", "Zn", "Zn", "Zn", "O", "O", "O", "O", "O", "O", "O", "O", "Au", "Au", "Au", "Au", "Au", "Au", "Au", "Au", "Au", "Au", "Au", "Au", "Au", "Au", "Au", "Au", "Au", "Au", "Au", "Au", "Au", "Au", "Au", "Au", "Au", "Au", "Au", "Au", "Au", "Au", "Au", "Au", "Au", "Au", "Au", "Au", "Au", "Au", "Au", "Au", "Au", "Au", "Au", "Au", "Au", "Au", "Au", "Au", "Au", "Au", "Au", "Au", "Au", "Au", "Au", "Au", "Au", "Au", "Au", "Au", "Au", "Au", "Au", "Au", "Au", "Au", "Au", "Au"], "positions_angstrom": [[-9.097, -0.114, 5.737], [-9.097, -5.309, 5.737], [-14.683, -5.309, 5.737], [-3.511, -0.114, 5.737], [-7.66, -2.711, 5.732], [-13.246, -2.711, 5.732], [-13.246, -7.906, 5.732], [-7.66, 2.484, 5.732], [-9.349, -1.941, 5.5], [-9.349, -7.137, 5.5], [-3.763, 3.254, 5.5], [-3.763, -1.941, 5.5], [-7.411, -4.538, 5.5], [-12.997, -4.538, 5.5], [-1.825, 0.658, 5.5], [-7.411, 0.658, 5.5], [-6.493, 0.022, 7.08], [-6.493, -5.173, 7.08], [-12.079, -5.173, 7.08], [-0.907, 0.022, 7.08], [-10.267, -2.575, 7.082], [-10.267, -7.77, 7.082], [-4.68, 2.621, 7.082], [-4.68, -2.575, 7.082], [-6.534, -1.95, 7.118], [-12.12, -1.95, 7.118], [-12.12, -7.146, 7.118], [-6.534, 3.245, 7.118], [-10.225, -4.547, 7.119], [-15.811, -4.547, 7.119], [-4.639, 0.648, 7.119], [-10.225, 0.648, 7.119], [-9.31, -0.002, 8.748], [-9.31, -5.197, 8.748], [-14.896, -5.197, 8.748], [-3.724, -0.002, 8.748], [-7.448, -2.6, 8.748], [-13.034, -2.6, 8.748], [-13.034, -7.795, 8.748], [-7.448, 2.596, 8.748], [-9.31, -1.973, 8.748], [-9.31, -7.169, 8.748], [-3.724, 3.222, 8.748], [-3.724, -1.973, 8.748], [-7.448, -4.571, 8.748], [-13.034, -4.571, 8.748], [-1.862, 0.624, 8.748], [-7.448, 0.624, 8.748], [-6.525, -0.008, 10.367], [-6.521, -5.195, 10.367], [-12.102, -5.196, 10.356], [-0.938, -0.006, 10.358], [-6.517, -1.981, 10.358], [-12.1, -1.972, 10.347], [-12.109, -7.168, 10.351], [-6.524, 3.219, 10.359], [-10.237, -2.601, 10.36], [-10.248, -7.795, 10.349], [-4.664, 2.591, 10.347], [-4.654, -2.606, 10.357], [-10.239, -4.575, 10.363], [-15.835, -4.573, 10.356], [-4.659, 0.619, 10.354], [-10.238, 0.618, 10.355], [-9.296, -0.012, 11.98], [-9.321, -5.195, 12.008], [-14.916, -5.21, 11.984], [-3.725, -0.021, 11.97], [-9.284, -1.982, 11.983], [-9.314, -7.163, 11.975], [-3.737, 3.218, 11.98], [-3.703, -1.983, 11.979], [-7.43, -2.616, 12.0], [-13.044, -2.597, 11.967], [-13.052, -7.779, 11.979], [-7.438, 2.596, 12.004], [-7.462, -4.583, 12.001], [-13.07, -4.566, 11.964], [-1.876, 0.642, 11.979], [-7.439, 0.629, 12.008], [-6.496, -0.024, 13.585], [-6.503, -5.256, 13.562], [-12.117, -5.174, 13.532], [-0.917, 0.025, 13.539], [-10.257, -2.598, 13.54], [-10.322, -7.804, 13.493], [-4.71, 2.526, 13.51], [-4.667, -2.668, 13.525], [-6.436, -1.937, 13.502], [-12.079, -1.973, 13.502], [-12.099, -7.095, 13.504], [-6.458, 3.302, 13.512], [-10.307, -4.521, 13.53], [-15.848, -4.532, 13.54], [-4.652, 0.613, 13.539], [-10.289, 0.623, 13.496], [-3.657, -0.127, 15.732], [-6.642, 3.848, 15.975], [-3.985, 2.609, 16.038], [-5.97, -1.643, 16.021], [-8.95, 2.324, 15.909], [-6.35, 1.111, 16.035], [-8.261, -3.177, 15.795], [-5.666, -4.405, 16.059], [-8.583, -0.426, 15.728], [-10.523, -4.744, 15.975], [-7.917, -5.939, 15.881], [-10.824, -1.963, 16.072], [-12.857, -6.253, 15.948], [-10.163, -7.492, 16.075], [-13.139, -3.497, 15.767], [-12.536, -8.991, 15.898], [-15.446, -5.036, 15.866], [-4.658, 1.174, 18.453], [-2.058, -0.04, 18.388], [-5.001, 3.942, 18.431], [-6.97, -0.349, 18.459], [-4.336, -1.568, 18.402], [-7.296, 2.412, 18.471], [-9.242, -1.884, 18.436], [-6.642, -3.1, 18.465], [-9.575, 0.864, 18.435], [-11.57, -3.42, 18.441], [-8.93, -4.632, 18.424], [-11.884, -0.662, 18.479], [-13.88, -4.933, 18.375], [-11.231, -6.152, 18.453], [-8.578, -7.387, 18.458], [-13.52, -7.684, 18.461], [-10.911, -8.914, 18.452], [-5.709, 2.464, 20.886], [-3.08, 1.242, 20.886], [-0.451, 0.019, 20.886], [-8.009, 0.936, 20.886], [-5.38, -0.287, 20.886], [-2.751, -1.509, 20.886], [-10.309, -0.592, 20.886], [-7.68, -1.815, 20.886], [-5.052, -3.037, 20.886], [-12.609, -2.12, 20.886], [-9.98, -3.343, 20.886], [-7.352, -4.565, 20.886], [-14.909, -3.648, 20.886], [-12.281, -4.871, 20.886], [-9.652, -6.093, 20.886], [-14.581, -6.399, 20.886], [-11.952, -7.621, 20.886], [-3.737, -0.185, 23.253], [-6.694, 3.788, 23.253], [-4.066, 2.566, 23.253], [-6.037, -1.713, 23.253], [-8.995, 2.26, 23.253], [-6.366, 1.038, 23.253], [-8.338, -3.241, 23.253], [-5.709, -4.463, 23.253], [-8.666, -0.49, 23.253], [-10.638, -4.769, 23.253], [-8.009, -5.991, 23.253], [-10.966, -2.018, 23.253], [-12.938, -6.297, 23.253], [-10.309, -7.52, 23.253], [-13.266, -3.546, 23.253], [-12.609, -9.048, 23.253], [-15.567, -5.075, 23.253]]}, "run_times": ["search of a film's placings with PET-MAD (164 atoms): 60 s on 16 vCPUs (AMD EPYC).", "r²SCAN+rVV10 relaxation of a slab, 5 runs (68 to 164 atoms): 82 to 581 s each on 16 vCPUs (AMD EPYC, Intel Xeon).", "r²SCAN+rVV10 levels of a slab (164 atoms): 178 s on 16 vCPUs (AMD EPYC)."]}